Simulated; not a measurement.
{"property": "binding of a point defect to a dislocation", "host": "Si", "host_structure": "diamond-cubic", "dislocation": "90° Shockley partial", "burgers_vector": "1/6⟨112⟩, 2.22 Å long", "line": "⟨110⟩", "glide_plane": "{111}", "form": "glide set, with the double-period reconstruction", "defect": "interstitial Ge", "series": ["Interstitials at the 90° Shockley partial (double period) in Si, by defect", "Interstitial Ge at the dislocations of Si, by dislocation", "Interstitial Ge at the 90° Shockley partial (double period) in diamond-cubic elements, by host"], "definition": "The defect's energy in the perfect crystal less that at its best place found at the core, each over the same cell without it, so that a positive value means attraction. The defect is defined by the atoms added and removed, and may take any shape. The main value has the Fermi level at the middle of each method's own gap, and on each side the charge that HSE06 makes stable there, among those found. The cores' own bands keep their filling.", "cell": "A periodic cell of 576 atoms, 15.4 Å long along the line, has two straight dislocations of opposite sign, joined by a ribbon of intrinsic stacking fault. Each lies 19 Å from the nearest other, and the cell was strained to cancel its mean stress, except along the line. One dislocation takes the defect.", "method": "Plane-wave PAW DFT in our DFT code, at 0 K, with no vibrations or spin–orbit coupling. Every run has a cutoff of 330 eV (the middle of its fade, and below the program's default for many elements) and Gaussian smearing of 0.01 eV. r²SCAN relaxed the structures, at its own lattice. The values in HSE06 and a dielectric-dependent r²SCAN hybrid (8.5% exact exchange, which is 1/ε∞ in r²SCAN) are single points on those. Each supercell's energy follows our DFT code's search for lower electronic states, magnetic ones included. The reference is a perfect supercell of 576 atoms with the same length along the line. Forces are under 0.02 eV/Å, at the k-point (¼, ¼, ¼). Charged cells have Kumagai and Oba's correction, with r²SCAN's static permittivity (a mean of 11.7), and the two cells are aligned by the potential at the atoms farthest from the cores. A charge counts only where our own test finds its carriers bound to the defect, and not spread through the cell or along a core. A carrier that only a hybrid's own relaxation would trap is missed.", "search": "At the core the learned potential PET-MAD made 96 relaxations, from unlike hollows and other places and from random leaps. At each charge of the main search another learned potential relaxed 76 starts. In 264 more in all, the interstitial had changed places with a near atom. DFT relaxed 22 structures: the lowest of those, and at other charges its own lowest. The perfect crystal was searched likewise, with 27 in DFT.", "known_errors": "This kind of calculation missed its small check against measurements. In Si, r²SCAN binds neutral O 44% and neutral B 90% more strongly than measured, and neutral Au 53% more weakly, though measurements average over sites. A weaker check of sites, mostly against images of nitride alloys, passed with 9 of 10: in eight cases in GaN, AlN and diamond (four from one experiment) r²SCAN puts the solute on the observed side of the core, as its size alone would, and in GaN it picks the dislocation that gathers more Al, but not the one that gathers more Mg. Binding energies in other hosts, and the charge levels, are unchecked. In 15 repeats, a cell with 1.8 times the atoms changed r²SCAN's binding by 0.025 eV (3%) on average, and by up to 0.08 eV (20%) for a charged dopant in GaAs. In 5, a longer line changed it by 0.016 eV (1%) on average. In 29 random cases, two searches from different seeds, one twice as wide and neither with exchanges of atoms, gave main values within 0.05 eV in 25. For a vacancy and an interstitial in SiC they differed by 0.6 and 0.7 eV (19 and 66%). In 6 cases the energy at some charge differed by over 0.1 eV, so the other charges and the levels are less sure. On 67 bindings in 14 semiconductors, r²SCAN in VASP differed by 0.024 eV (2%) on average, and at most by 0.18 eV (43%), for Cu in InP. That leaves out five in which VASP ended in another spin state, and those in which it gave no value. In 58 tests of r²SCAN, PBEsol and RPBE on small cells, these settings gave forces within 0.5% of those at 600 eV with the default cores.", "doubts": ["Some of these results are doubtful; see the notes after them."], "charge": {"at_the_core": 0, "in_the_perfect_crystal": 2}, "binding_energy_eV": {"r²SCAN": 2.07, "HSE06": 2.02, "dielectric-dependent r²SCAN hybrid": 2.14}, "agreement": "All find attraction. They span 0.12 eV, or 6% of their mean size.", "by_charge": {"+2": {"r²SCAN at the core": "3 Si at 2.31–2.36 Å, 0.0 μB, and metastable, as freeing carriers to a band gains 0.36 eV", "r²SCAN in the perfect crystal": "5 Si at 2.40–2.81 Å, 0.0 μB"}, "+1": {"r²SCAN at the core": "4 Si at 2.40–2.49 Å, 1.0 μB", "r²SCAN in the perfect crystal": "4 Si at 2.39–2.43 Å, 1.0 μB", "binding_eV": {"r²SCAN": 2.06, "HSE06": 2.14}}, "0": {"r²SCAN at the core": "4 Si at 2.40–2.49 Å, 0.0 μB", "r²SCAN in the perfect crystal": "7 Si at 2.37–2.89 Å, 0.0 μB", "binding_eV": {"r²SCAN": 2.18, "HSE06": 2.13}}, "−1": {"r²SCAN at the core": "4 Si at 2.40–2.49 Å, 1.0 μB", "r²SCAN in the perfect crystal": "5 Si at 2.33–2.83 Å, 1.0 μB", "binding_eV": {"r²SCAN": 2.48, "HSE06": 2.49}}, "−2": {"r²SCAN at the core": "4 Si at 2.40–2.49 Å, 0.0 μB, but not stable while the clean core is neutral, so the core itself may hold these carriers", "r²SCAN in the perfect crystal": "4 Si at 2.39–2.40 Å, 0.0 μB, and metastable, as freeing carriers to a band gains 0.23 eV"}}, "charge_levels": {"about": "Transitions between the charges that count, in eV above the perfect crystal's valence edge, so with no shallow, hydrogen-like ones. HSE06 has only the charges that r²SCAN makes stable, or nearly so, in or near its gap, at the core or in the crystal. The core's are given only within the window in which the clean core stays neutral, as judged by the clean array's bands and by opening a bond to trap two carriers.", "r²SCAN": {"crystal's_gap": 0.77, "in_the_perfect_crystal": {"+2/0": 0.44}, "window": [0.07, 0.59], "at_the_core": {"+1/0": 0.32, "0/−1": 0.51}, "binding_eV_with_the_Fermi_level_at_the_window's_ends": [1.68, 2.26]}, "HSE06": {"crystal's_gap": 1.15, "in_the_perfect_crystal": {"+2/0": 0.63}, "window": [0.09, 0.97], "at_the_core": {"+1/0": 0.54, "0/−1": 0.79}, "binding_eV_with_the_Fermi_level_at_the_window's_ends": [1.5, 2.31]}}, "by_place": {"about": "r²SCAN's binding at each unlike place that it relaxed, with the charge 0 there and in the perfect crystal.", "columns": ["x from the core's middle (Å)", "y", "the clean site's volume (% over the crystal's)", "nearest atoms", "binding (eV)"], "rows": [[-0.1, 2.8, 3.5, "4 Si at 2.40–2.49 Å", 2.18], [-0.4, -0.3, 0.1, "3 Si at 2.35–2.42 Å", 2.11], [-0.7, 0.5, 2.6, "4 Si at 2.31–2.40 Å", 1.91], [0.0, -2.7, -3.4, "4 Si at 2.35–2.43 Å", 1.39]]}, "structures_in_r²SCAN": {"about": "Of the main states. Atoms are given in Å from the guest, with z along the line, and at the core y normal to {111}. The crystal's nearest neighbours are 2.36 Å apart. An interstitial's clean site is the six nearest atoms of the clean cell. A Löwdin charge depends on its basis, and suits only a comparison of the two places.", "clean_core": {"period_ang": 7.7, "in_7.70_ang_of_line": {"rings_of_3_4_5_or_7_atoms": {"5": 4, "7": 8}, "atoms_without_their_four_usual_neighbours": {}}, "shortest_and_longest_bonds_ang": {"Si–Si": [2.31, 2.46]}, "least_and_greatest_bond_angle_deg": [94, 134]}, "at_the_core": {"ang_from_the_core's_middle": 2.8, "side": "away from the extra half-plane (stretched)", "clean_site's_Voronoi_volume_percent_over_the_crystal's": 3.5, "electron's_potential_energy_at_the_clean_site_over_the_far_atoms'_eV": -0.21, "nearest_atoms": "4 Si at 2.40–2.49 Å", "host_atoms_that_moved_over_0.3_bonds": 5, "Lowdin_charge_e": -0.07, "moment_added_to_the_cell_muB": 0.0, "atoms": ["Ge 0.00 0.00 0.00", "Si -1.06 0.79 2.00", "Si -1.14 0.87 -1.92", "Si -0.56 -2.35 -0.11", "Si 2.39 0.72 0.02", "Si 0.82 -3.27 1.43", "Si 0.62 -3.19 -1.90", "Si -0.01 0.00 -3.80", "Si 0.29 0.02 3.82", "Si -1.02 3.18 1.97", "Si -1.05 3.23 -1.90", "Si 2.35 3.13 0.02", "Si -3.43 0.08 -1.90", "Si -3.38 0.04 1.99", "Si 3.56 -0.03 -1.90", "Si 3.66 0.03 1.93", "Si -2.77 -3.09 0.02"]}, "in_the_perfect_crystal": {"nearest_atoms": "5 Si at 2.40–2.81 Å", "host_atoms_that_moved_over_0.3_bonds": 1, "Lowdin_charge_e": -0.04, "moment_added_to_the_cell_muB": 0.0, "charge_correction_eV": 0.24, "atoms": ["Ge 0.00 0.00 0.00", "Si 1.12 -0.87 -1.93", "Si -0.03 2.39 0.06", "Si -2.33 -0.82 -0.01", "Si 1.18 -0.82 2.01", "Si -1.14 -1.63 1.99", "Si -0.03 -0.04 -3.81", "Si -1.15 3.11 -1.88", "Si 2.21 3.11 0.06", "Si 3.32 -0.04 -1.88", "Si 1.09 -3.21 -1.88", "Si -1.15 3.12 1.99", "Si -3.43 -0.01 -1.95", "Si 3.41 -0.02 1.99", "Si -0.01 -0.02 3.96", "Si -3.42 -0.02 1.99", "Si -2.29 -3.24 0.03", "Si 1.12 -3.24 1.99"]}}, "notes_on_the_results": {"doubts": ["Atoms over two bonds from the defect moved by up to 1.0 Å, so the core has shifted or been rebuilt, and the value holds for one defect in each 15 Å of line."]}, "run_times": ["r²SCAN relaxation of the host alone in the dipole's cell, with a search for lower electronic states, in our DFT code (576 atoms): 339 s on 32 vCPUs (AMD EPYC).", "a search of a defect's sites and shapes, with the learned potential PET-MAD, 2 runs (576 atoms): 494 to 643 s each on 16 vCPUs (AMD EPYC).", "r²SCAN relaxation of the defect in the dipole's cell, with a search for lower electronic states, in our DFT code, 22 runs (577 atoms): 28 to 151 s each on one H100.", "relaxations with a learned potential, and not DFT, 19 runs (577 atoms): 6 to 20 s each on one shared H100.", "r²SCAN relaxation of the host after the guest has left, in the dipole's cell, with a search for lower electronic states, in our DFT code, 10 runs (576 atoms): 30 to 47 s each on one H100.", "HSE06 single point of the defect in the dipole's cell, with a search for lower electronic states, in our DFT code, 5 runs (577 atoms): 47 to 50 s each on one H100.", "HSE06 single point of the host alone in the dipole's cell, with a search for lower electronic states, in our DFT code (576 atoms): 44 s on one H200.", "r²SCAN relaxation of carriers that the clean core traps, in the dipole's cell, with a search for lower electronic states, in our DFT code, 2 runs (576 atoms): 328 to 339 s each on 32 vCPUs (AMD EPYC).", "dielectric-dependent r²SCAN hybrid single point of the defect in the dipole's cell, with a search for lower electronic states, in our DFT code (577 atoms): 63 s on one H100.", "dielectric-dependent r²SCAN hybrid single point of the host alone in the dipole's cell, with a search for lower electronic states, in our DFT code (576 atoms): 54 s on one H200.", "r²SCAN relaxation of the host alone in the perfect supercell, with a search for lower electronic states, in our DFT code (576 atoms): 321 s on 32 vCPUs (AMD EPYC).", "r²SCAN relaxation of the defect in the perfect supercell, with a search for lower electronic states, in our DFT code, 27 runs (577 atoms): 28 to 135 s each on one H100.", "HSE06 single point of the defect in the perfect supercell, with a search for lower electronic states, in our DFT code, 5 runs (577 atoms): 47 to 461 s each on one H100.", "HSE06 single point of the host alone in the perfect supercell, with a search for lower electronic states, in our DFT code (576 atoms): 47 s on one H100.", "dielectric-dependent r²SCAN hybrid single point of the defect in the perfect supercell, with a search for lower electronic states, in our DFT code (577 atoms): 61 s on one H100.", "dielectric-dependent r²SCAN hybrid single point of the host alone in the perfect supercell, with a search for lower electronic states, in our DFT code (576 atoms): 56 s on one H200."]}